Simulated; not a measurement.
{"formula": "Cu6SnSi", "space_group": "Pmm2", "property": "plasma frequency and Fermi velocity", "method": {"name": "r²SCAN", "program": "The DFT code and BoltzTraP2 26.3.1", "known_error": "In our tests on 28 metals, its plasma frequencies missed the measured ones by 13% in the median and were mostly too high, most of all in the magnets Fe and FeSn, at 1.7 and 2.6 times the measured."}, "notes": ["BoltzTraP2 interpolated the bands from 2178 irreducible k-points. The sums over the Fermi surface are at 300 K, without spin–orbit coupling. The plasma frequency is Drude's, unscreened. All electrons are taken to have one mean free path λ, which isn't calculated. Correlations that make electrons heavier are left out.", "The remaining notes are on the crystal's structure and ground state.", "r²SCAN puts grey tin, the reference for Sn, about 0.1 eV per atom too far below white tin, the metal (against the real difference in Mehl et al., arXiv:2010.07168). So a metal's formation energy can be about 0.1 eV too high for each Sn atom, as our fit to measured intermetallics also finds, with a wide scatter. That changes its energy above the hull only where elemental Sn is a competing phase."], "structure": {"cell": {"a": 4.145, "b": 5.482, "c": 4.533}, "sites": [["Cu", "1a", 0, 0, 0], ["Cu", "1d", 0.5, 0.5, 0.3516], ["Cu", "2g", 0, 0.2286, 0.4821], ["Cu", "2h", 0.5, 0.2266, 0.8121], ["Sn", "1b", 0, 0.5, 0.9705], ["Si", "1c", 0.5, 0, 0.3209]], "relaxed_in": "r²SCAN", "starting_structure": "a calculated one from the Alexandria database"}, "values": {"plasma_frequency_eV": 6.7, "rms_fermi_velocity_1e5_m_per_s": 9.7, "resistivity_times_mean_free_path_1e-16_ohm_m2": 10.9, "lowest_plasma_frequency_eV": 6.2, "highest_plasma_frequency_eV": 7.56, "resistivity_times_mean_free_path_along_best_axis_1e-16_ohm_m2": 8.97, "resistivity_times_mean_free_path_along_worst_axis_1e-16_ohm_m2": 12.3}, "ground_state": {"method": "r²SCAN", "program": "dft", "energy_above_hull_meV_per_atom": 59, "magnetic_order": "none"}, "notes_on_the_results": {"notes": ["The plasma frequency is 7.56 eV along a, 6.24 along b and 6.20 along c, with a root mean square of 6.70. On their own k-mesh, these sums have 0.23 states per eV and atom at the Fermi level.", "The resistivity times λ is 8.97 × 10⁻¹⁶ Ω m² along a, 12.2 along c and 12.3 along b, with a harmonic mean of 10.9."]}, "run_times": {"this_property": ["r²SCAN single point with band energies (8 atoms, 420 k-points, bands at 128 k-points): 26 s on 4 vCPUs (AMD EPYC).", "r²SCAN single point with band energies, 7 runs (8 atoms, 420 k-points): from 11 s (bands at 325 k-points) to 23 s (bands at 1,089 k-points) on 16 vCPUs (AMD EPYC), summing to 2.1 min.", "BoltzTraP2, band interpolation and Boltzmann transport, 4 runs (8 atoms, 4 bands): from 10 s (128 irreducible k-points) to 29 s (2,178 irreducible k-points) on 4 vCPUs (AMD EPYC), summing to 61 s.", "Together these used 40 vCPU-minutes."]}}